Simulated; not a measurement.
{"reaction": "GaBr → Ga + Br", "what": "Loss of Br from gallium monobromide as a radical, in the gas", "about": "Each species is calculated as one uncharged molecule in vacuum, in its lowest form found, whatever its form in a real solid, liquid or vapour. Molecules are chosen to fill series, and some have never been made.", "series": ["Loss of Br from MBr as a radical, in the gas", "Loss of X from GaX as a radical, in the gas", "Loss of Br from GaBrₙ as a radical, in the gas"], "method": {"program": "The DFT code, in Gaussian basis sets, with all electrons and scalar relativity (X2C).", "structures": "Shapes, conformers and spins were searched with the learned potential OrbMol-v2. The lowest few of each spin were then relaxed in PBE0-D3(BJ), which also gave the harmonic vibrations. That used x2c-TZVPPall on C and H, and the energies' basis on other atoms.", "energies": "Single points on those structures, each with a search for lower electronic states, in x2c-TZVPPall (quadruple zeta from K on) with added diffuse functions, and with no counterpoise correction. Open shells are unrestricted, and so is a singlet where that lowers it. Each species has the spin that is lowest in ωB97M-V, which is the main method. ωB97M(2) is a double hybrid.", "CCSD(T)": "On restricted Hartree–Fock orbitals, in x2c-TZVPPall, plus MP2's change on going to x2c-QZVPPall with added diffuse functions. Hf to Hg instead have cc-pwCVTZ-PP and cc-pwCVQZ-PP, with core potentials. The valence is correlated, with any shells just under it, and the rest is frozen. It isn't extrapolated to a complete basis.", "thermal_terms": "An ideal gas at 1 bar, of rigid rotors with PBE0-D3(BJ)'s unscaled harmonic vibrations. The entropy of modes under about 100 cm⁻¹ is damped by Grimme's formula. Only one conformer counts, so entropies and free energies of floppy molecules are rough. All the methods share these terms, and the spin–orbit shift.", "charges_and_bond_orders": "Intrinsic charges and spin populations come from the DFT code's own form of intrinsic atomic orbitals, and bond orders are Wiberg–Mayer indices in similar orbitals.", "spin_orbit_coupling": "Only degenerate radicals' first-order lowering is counted, from their PBE0 orbitals, or for a free atom from the DFT code's built-in PBE atom."}, "check_against_measurements": "This reaction counts as unchecked, as the check had too few cases like it. On 36 measured main-group bond enthalpies (nearly all to H, halogens or alkyls, and none of them to Ga or In), ωB97M-V is off by a mean of 10 kJ/mol (3.1%), and passes the marks that were set beforehand.", "check_of_the_search": "Of 139 random reactions that were searched again, with 2.5 times the effort and other random starts, 0 of 263 species and 2 of 32 saddles came out over 4 kJ/mol lower. The largest fall in a barrier was 41 kJ/mol (13%). The reaction enthalpies moved by a mean of 0.1 kJ/mol (0.04%). That leaves out 1 whose repeat hadn't ended.", "products_less_reactants": {"enthalpy_at_298_K_kJ_per_mol": {"ωB97M-V": 392.8, "PBE0-D3(BJ)": 401.9, "r²SCAN-D4": 408.5, "ωB97M(2)": 403.4, "CCSD(T)": 399.4}, "agreement": "The 5 values agree on its sign. They span 16 kJ/mol, or 4% of ωB97M-V's.", "its_parts_kJ_per_mol": {"ωB97M-V electronic energy": 414.2, "spin–orbit shift": -22.6, "PBE0-D3(BJ) zero-point energy": -1.6, "heating to 298 K": 2.8}, "PBE0-D3(BJ)_entropy_at_298_K_J_per_mol_K": 92, "ωB97M-V_Gibbs_energy_at_1_bar_kJ_per_mol": {"298 K": 365, "500 K": 346, "700 K": 326}, "D3(BJ)_dispersion's_part_of_PBE0's_value_kJ_per_mol": 3.6}, "the_broken_bond_in_PBE0-D3(BJ)": {"ligand": "Br", "distances_Å": {"Ga–Br": 2.367}, "bond_order": 1.15, "relaxed_force_constant_N_per_m": 148, "ligand's_intrinsic_charge_e": -0.32, "ligand's_Bader_charge_e": -0.61, "electronic_energy_to_part_the_unrelaxed_fragments_kJ_per_mol": 422, "their_relaxation_afterwards_kJ_per_mol": {"the rest": 0, "the ligand": 0}}, "ceilings_on_the_rate": {"method": "A rough ceiling, as no path was searched: the equilibrium constant, times the rate at which the two products would rejoin if every collision of hard spheres 5 Å across did so, and at most kT/h. A barrier to rejoining, a change of spin or the need to line up makes the real rate lower, perhaps by powers of ten. It's the forward rate alone, in the high-pressure limit, so a small molecule at a reactor's pressure can be far slower, and a surface far faster. The rates aren't checked against measurements, and an error of 10 kJ/mol changes one 8-fold at 300 °C. The methods share their entropies, whose error can be tenfold too, and isn't in the spread.", "200 °C": {"log10_of_the_rate_per_s": {"ωB97M-V": -28.7, "PBE0-D3(BJ)": -29.7, "r²SCAN-D4": -30.5, "ωB97M(2)": -29.9, "CCSD(T)": -29.5}, "spread_across_methods_in_powers_of_ten": 1.7, "in_ωB97M-V": {"set_by": "the products' parting", "ΔH_kJ_per_mol": 395, "log10_of_the_prefactor_of_exp(−ΔH/RT)_per_s": 14.8}}, "300 °C": {"log10_of_the_rate_per_s": {"ωB97M-V": -21.2, "PBE0-D3(BJ)": -22.0, "r²SCAN-D4": -22.6, "ωB97M(2)": -22.1, "CCSD(T)": -21.8}, "spread_across_methods_in_powers_of_ten": 1.4, "in_ωB97M-V": {"set_by": "the products' parting", "ΔH_kJ_per_mol": 396, "log10_of_the_prefactor_of_exp(−ΔH/RT)_per_s": 14.9}}, "400 °C": {"log10_of_the_rate_per_s": {"ωB97M-V": -15.8, "PBE0-D3(BJ)": -16.5, "r²SCAN-D4": -17.0, "ωB97M(2)": -16.6, "CCSD(T)": -16.3}, "spread_across_methods_in_powers_of_ten": 1.2, "in_ωB97M-V": {"set_by": "the products' parting", "ΔH_kJ_per_mol": 397, "log10_of_the_prefactor_of_exp(−ΔH/RT)_per_s": 15.0}}}, "species": [{"species": "GaBr", "name": "gallium monobromide", "formula": "BrGa", "spin": "singlet", "spins_tried": ["singlet", "triplet"], "starts_relaxed": {"by the learned potential": 14, "by DFT, until clearly higher": 2}, "in_PBE0-D3(BJ)": {"bonds_to_the_centre": [{"ligand": "Br", "count": 1, "distances_Å": {"Ga–Br": 2.367}, "bond_order": 1.15, "relaxed_force_constant_N_per_m": 148, "ligand's_intrinsic_charge_e": -0.32}], "centre's_charge_e": {"intrinsic": 0.32, "Bader": 0.61}, "dipole_moment_D": 2.59, "highest_filled_level_eV": -7.37, "orbital_gap_eV": 5.61, "zero_point_energy_kJ_per_mol": 1.6, "entropy_at_298_K_J_per_mol_K": 252, "strongest_harmonic_infrared_bands_[cm⁻¹,km/mol]": [[260, 57]], "atoms_Å": "Ga 0.000 0.000 0.000; Br -1.954 0.630 1.177"}}, {"species": "Ga", "name": "gallium atom", "formula": "Ga", "spin": "doublet", "⟨S²⟩_in_ωB97M-V": 0.753, "spins_tried": ["doublet", "quartet"], "in_PBE0-D3(BJ)": {"centre's_intrinsic_spin_population": 1.0, "dipole_moment_D": 0.0, "highest_filled_level_eV": -3.76, "orbital_gap_eV": 1.87, "zero_point_energy_kJ_per_mol": 0.0, "entropy_at_298_K_J_per_mol_K": 169, "atoms_Å": "Ga 0.000 0.000 0.000"}}, {"species": "Br", "name": "bromine atom", "formula": "Br", "smiles": "[Br]", "spin": "doublet", "⟨S²⟩_in_ωB97M-V": 0.752}], "run_times": ["search over shapes, conformers and spins, with the learned potential OrbMol-v2 (2 atoms): 13 s on 4 vCPUs (AMD EPYC).", "PBE0-D3(BJ) relaxations and vibrations, in the DFT code, 3 runs (1 to 2 atoms): 7 to 54 s each on 4 vCPUs (AMD EPYC, Intel Xeon).", "single points in four functionals, with PBE0's charges and bond orders, in the DFT code, 3 runs (1 to 2 atoms): 12 to 25 s each on 4 vCPUs (AMD EPYC, Intel Xeon).", "CCSD(T) in a triple-zeta basis, and MP2 in a quadruple-zeta one, in the DFT code, 3 runs (1 to 2 atoms): 4 to 7 s each on 4 vCPUs (AMD EPYC).", "PBE0-D3(BJ) single points of the two unrelaxed fragments, in the DFT code (1 atoms): 8 s on 4 vCPUs (AMD EPYC)."]}